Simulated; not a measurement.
{"formula": "Sr2BiAlO6", "space_group": "P2_1/c", "property": "relaxed structure and formation energy", "method": {"name": "r²SCAN", "program": "dft", "known_error": "On oxides and halides in our tests, it missed measured formation enthalpies by 0.07 eV per atom and volumes by 1% on average. Its competing phases and elements may have used any of our builds. Put on one zero, their energies agreed within 0.13 meV per atom in nine of ten, but about one magnetic run in fifty ended in another state."}, "notes": ["A learned potential took the relaxation's first steps, and DFT finished it. No distortion of lower symmetry was looked for, except any that an order of spins or orbitals brings, so the crystal may be unstable against one.", "The values with spin–orbit coupling rest on a further run, with no atom moved. All the others leave it out. In our tests on four compounds of Pb, formation energies lay 0.12 eV per atom below measured enthalpies on average without the coupling, and 0.03 below with it.", "The hull is built from a list of measured and predicted phases of these elements, in the same method. Most of those were relaxed by a learned potential and then loosely by DFT, which in a few left the potential's cell as it was.", "Without spin–orbit coupling, which lowers free atoms of Tl, Pb, Bi and Po, the cohesive energy is too high.", "A label such as O1 counts that element's sites, in the structure's order.", "The formation energy is relative to fcc Sr (ferromagnetic in r²SCAN, unlike the real metal; the moments lower that metal by about 8 meV per Sr atom), rhombohedral Bi, fcc Al and O₂ molecules.", "The gap in r²SCAN is typically 20 to 30% too narrow, by our tests."], "structure": {"cell": {"a": 5.636, "b": 5.608, "c": 9.721, "beta": 125.3}, "sites": [["Sr", "4e", 0.2544, 0.0162, 0.751], ["Bi", "2a", 0, 0, 0], ["Al", "2d", 0.5, 0, 0.5], ["O", "4e", 0.2053, 0.0057, 0.2605], ["O", "4e", 0.2669, 0.7176, 0.0288], ["O", "4e", 0.3122, 0.2373, 0.029]], "relaxed_in": "r²SCAN", "before_relaxation": {"source": "a calculated one from the Alexandria database", "space_group": "P2_1/c", "cell": {"a": 5.71, "b": 5.693, "c": 9.856, "beta": 125.23}, "sites": [["Sr", "4e", 0.2562, 0.024, 0.7512], ["Bi", "2a", 0, 0, 0], ["Al", "2d", 0.5, 0, 0.5], ["O", "4e", 0.1993, 0.0104, 0.2622], ["O", "4e", 0.266, 0.71, 0.0329], ["O", "4e", 0.325, 0.2326, 0.0336]]}}, "values": {"formation_energy_eV_per_atom": -2.485, "energy_above_hull_meV_per_atom": 21, "cohesive_energy_eV_per_atom": 5.14, "band_gap_eV": 1.52, "gap_is_direct": true, "least_direct_gap_eV": 1.52, "density_g_per_cm3": 6.72, "volume_Å3_per_atom": 12.54, "magnetic_order": "none", "formation_energy_with_spin_orbit_eV_per_atom": -2.438, "band_gap_with_spin_orbit_eV": 1.55, "least_direct_gap_with_spin_orbit_eV": 1.55, "dimensions_of_bonding": 3, "is_polar": false, "nearest_neighbours_Å": {"Al–O": 1.93, "Bi–O": 2.09, "Sr–O": 2.53}, "neighbours": {"Sr": "12 O at 2.53 to 3.16 Å [distorted SrO₁₂ cuboctahedron]", "Bi": "6 O at 2.09 Å [BiO₆ octahedron]", "Al": "6 O at 1.93 Å [AlO₆ octahedron]", "O1": "1 Al at 1.93 Å, 1 Bi at 2.09 Å (Al–O–Bi 162°) and 4 Sr at 2.53 to 3.11 Å", "O2": "1 Al at 1.93 Å, 1 Bi at 2.09 Å (Al–O–Bi 163°) and 4 Sr at 2.56 to 3.14 Å", "O3": "1 Al at 1.93 Å, 1 Bi at 2.09 Å (Al–O–Bi 163°) and 4 Sr (3 at 2.55 to 2.82 and 1 at 3.16 Å)"}, "shortest_distances_of_other_pairs_Å": {"Sr–Al": 3.36, "Sr–Bi": 3.37, "Sr–Sr": 3.95, "Bi–Al": 3.97}, "lowest_mixture_of_other_formulas": [{"formula": "Sr4Bi2O9", "space_group": "P2_1/c", "share_of_atoms": 0.375, "formation_energy_eV_per_atom": -2.206, "structure_is_by_analogy": true}, {"formula": "SrAl2O4", "space_group": "P2_1", "share_of_atoms": 0.35, "formation_energy_eV_per_atom": -3.323, "structure_is_from": "the Materials Project"}, {"formula": "Sr2Bi2O7", "space_group": "Imma", "share_of_atoms": 0.275, "formation_energy_eV_per_atom": -1.875, "structure_is_by_analogy": true}], "energy_above_that_mixture_meV_per_atom": 21}, "notes_on_the_results": {"notes": ["Through its 12 O, Sr shares faces with 6 Sr, 4 Bi and 4 Al, and corners with 12 Sr. Through its 6 O, Bi shares faces with 8 Sr, and corners with 6 Al. Through its 6 O, Al shares faces with 8 Sr, and corners with 6 Bi.", "Another structure of this formula, one from the Materials Project in space group Fm-3m, lies 15 meV per atom above the crystal.", "No moments survive from a start with parallel spins.", "The band gap is direct, at Γ. The valence bands are as high at the zone-boundary point k = (0.5, 0.5, −0.5), to within 0.01 eV. Here k is in the reciprocal axes of the conventional cell."]}, "run_times": {"relaxation_and_ground_state": ["The learned potential PET-MAD, first guess at the structure, which DFT may not use (20 atoms): 11 s on 4 vCPUs (Intel Xeon).", "r²SCAN single point, 2 runs (20 atoms): 10 s (24 k-points) and 18 s (36 k-points, spin-polarised) on 4 vCPUs (AMD EPYC).", "r²SCAN single point (20 atoms, 150 k-points): 8 s on 16 vCPUs (AMD EPYC).", "r²SCAN relaxation (20 atoms, 36 k-points, 4 steps): 9 s on 16 vCPUs (AMD EPYC).", "r²SCAN single point with band energies (20 atoms, 36 k-points, bands at 91 k-points): 10 s on 16 vCPUs (AMD EPYC).", "r²SCAN single point with band energies, 2 runs (20 atoms, 36 k-points): 17 s (bands at 26 k-points) and 17 s (bands at 20 k-points) on 4 vCPUs (AMD EPYC).", "r²SCAN+SOC single point with band energies (20 atoms, 24 k-points, bands at 12 k-points): 12 s on 16 vCPUs (AMD EPYC).", "Together these used 15 vCPU-minutes."]}}